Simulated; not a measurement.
{"step": "CH3CH* → CH3C* + H*", "face": "TiN(100)", "about": "Part of a network of reactions for the thermal atomic layer deposition of TiN on itself. The slab was cut from the crystal at rev-vdW-DF2's lattice (a = 4.230 Å), and is 6.4 Å thick, with its lowest 50% of atoms held and N and Ti outermost. In rev-vdW-DF2 it had the lowest surface energy of 6 endings with the film's own formula, of 6 low-index faces that aren't polar, each in its smallest cell. In rev-vdW-DF2's tests of this slab with Cl, CO and an adatom, a finer k-mesh than the energies' moved an energy of adsorption by up to 0.03 eV (1.4%), a wider cell (where the site was the same) by 0.010 eV (0.5%), and more held layers by 0.12 eV (6.2%), where the percentages are of those energies' mean size. Its low work function can bring the program's warning of density in the vacuum, but 7.5 Å more vacuum moved the energies of NH₃, NH₂ and Br by under 0.001 eV (0.1% of their binding). Vibrations are taken on a rigid slab, so by the reduced mass the stretch of a bond to one of its N, other than H's, can be a quarter or more too low.", "method": "Plane-wave PAW DFT in our DFT code. rev-vdW-DF2 made the structures and vibrations, from starts that learned potentials proposed, and r²SCAN+rVV10, optB88-vdW and RPBE are single points on those structures. optB88-vdW is close kin to rev-vdW-DF2, so their agreement shows little, and RPBE has no dispersion, so it binds large fragments too weakly. A star marks what is adsorbed. Each fragment is alone in its cell on a clean face, where a film that grows is crowded and rough. Energies are electronic, with no zero-point energy unless they say so. The slab is Ti48N48, with its lowest 48 atoms held, in a cell of 1.07 nm² by 22.5 Å, with a dipole correction. Its k-mesh is 2×2 shifted for structures and 3×3 for energies, which are extrapolated from a Gaussian smearing of 0.2 eV. Each energy had a search for lower electronic states. rev-vdW-DF2's also tested for a magnet, and the other methods have spin only where it found one. Wavenumbers are with the slab held still, so by the reduced mass the stretch of a bond to one of its atoms is too low, by up to about half where that atom is much the lighter. Reactants and products are each at their lowest found, and apart, from runs that aren't among those timed here. Atoms count as bonded within 1.22 times the sum of their covalent radii plus 0.1 Å, and hollows of different stacking aren't told apart.", "search": "The learned potential PET-MAD began 18 scans and 40 guesses with the bonds half made, and refined the lowest, which it also tried at 24 other places. Another learned potential climbed from 32 copies of the lowest tops. DFT tried 2 of the lowest paths, and a lower one may exist. Moves between sites and conformers are taken to be faster than the step. One calculator jumped between all these structures, which is the likely cause of any warning on its trajectory's energy.", "known_errors": ["Against 15 barriers of small molecules on Ru, Rh, Ir and NiAl, derived from measurements (three are those of functionals that match molecular beams, one of them RPBE), the mean absolute error was 0.41 eV (46% of the mean size) in rev-vdW-DF2, 0.50 (55%) in r²SCAN+rVV10, 0.35 (39%) in optB88-vdW and 0.16 (18%) in RPBE. On average rev-vdW-DF2 put the 7 from the gas 0.56 eV (77%) too low, the 5 splittings on the surface 0.29 eV (31%) too low and the 3 recombinations 0.28 eV (22%) too high. In rev-vdW-DF2, 29 differences between them of over 0.2 eV (0.87 on average) were 58% off, and 86% had the right sign. So rev-vdW-DF2 missed our pass mark (0.2 eV and 25%, with differences under 50% off and 85% right in sign). RPBE met it. Trends between faces are barely tested. No measured case had a halogen, a precursor or a large ligand, or was on Mo or a silicide.", "A random 162 steps were searched again on PET-MAD alone, about three times as hard and from another seed. In rev-vdW-DF2 its top was over 0.1 eV lower (about 14% of a typical barrier) in 24, and that much higher in 11. Only 10 of the lower ones were converged saddles that lead to the products, and those were at most 0.5 eV lower.", "As a test of the program alone, VASP made r²SCAN+rVV10 single points on the same structures for 1099 steps of smaller fragments without spin. Its barriers differed from our DFT code's by a mean 0.004 eV (0.6% of their mean size), and by at most 0.03."], "outcome": "The top is a saddle that was converged on DFT's forces, with a negative curvature along its mode. DFT relaxations from its two sides gave the structures before and after it. Those could stop at 0.05 eV/Å, so either may be a shelf and no true minimum.", "top_above_the_reactants_eV": {"rev-vdW-DF2": 1.02, "r²SCAN+rVV10": 1.02, "optB88-vdW": 0.99, "RPBE": 1.03, "range": "0.04 eV, 4% of their mean size (0.03 eV without RPBE)"}, "reaction_energy_eV": {"rev-vdW-DF2": 0.81, "r²SCAN+rVV10": 0.69, "optB88-vdW": 0.74, "RPBE": 0.75, "range": "0.12 eV, 16% of their mean size (0.12 eV without RPBE)", "signs": "agree"}, "rates": {"about": "By transition-state theory, at kT/h over the highest in free energy of the top and the two sides, with no tunnelling, diffusion or count of equivalent paths. Where two fragments meet, a constant is per site, and is to be multiplied by both coverages. The adsorbate's atoms vibrate harmonically on a rigid slab, with imaginary modes and those under 50 cm⁻¹ raised to that, which understates the entropy of what is loosely bound.", "°C": [200, 300, 400], "forward": {"rev-vdW-DF2_zero_point_change_to_the_top_eV": -0.16, "rev-vdW-DF2_prefactor_over_the_top_at_300_°C_per_s": "1.2e+13", "log10_rate_constant_per_s": {"rev-vdW-DF2": [3.9, 5.5, 6.7], "r²SCAN+rVV10": [3.8, 5.5, 6.7], "optB88-vdW": [4.1, 5.7, 6.9], "RPBE": [3.7, 5.4, 6.6], "range": [0.4, 0.3, 0.3], "range_without_RPBE": [0.3, 0.2, 0.2]}}, "backward": {"rev-vdW-DF2_zero_point_change_to_the_top_eV": 0.0, "rev-vdW-DF2_prefactor_over_the_top_at_300_°C_per_s": "3.9e+12", "log10_rate_constant_per_s": {"rev-vdW-DF2": [10.4, 10.8, 11.1], "r²SCAN+rVV10": [9.0, 9.7, 10.1], "optB88-vdW": [9.9, 10.4, 10.7], "RPBE": [9.6, 10.1, 10.5], "range": [1.4, 1.1, 1.0], "range_without_RPBE": [1.4, 1.1, 1.0]}}}, "in_rev-vdW-DF2": {"apart": {"CH3CH*": "C to 1 N and 2 Ti", "CH3C*": "C to 1 N and 2 Ti", "H*": "H to 1 Ti"}, "along_the_path": {"before": {"eV_against_the_top_on_the_structures_mesh": -1.05, "parting_C1–H2_Å": 1.13, "bonded": "C to 1 N and 2 Ti"}, "top": {"eV_against_the_top_on_the_structures_mesh": 0.0, "parting_C1–H2_Å": 2.04, "bonded": "C to 1 N and 2 Ti; H to 1 Ti"}, "after": {"eV_against_the_top_on_the_structures_mesh": -0.07, "parting_C1–H2_Å": 2.98, "bonded": "C to 1 N and 2 Ti; H to 1 Ti"}}, "at_the_top": {"bonds_to_the_slab_Å": {"C1–N(s)": [1.38], "C1–Ti(s)": [2.1, 2.39], "H2–Ti(s)": [1.79]}, "own_bonds_Å": {"C1–C3": 1.51, "C3–H4": 1.11, "C3–H5": 1.11, "C3–H6": 1.1}, "bader_charge_e": -0.36, "bader_charges_e": {"C1": 0.01, "H2": -0.39, "C3": 0.03, "H4": -0.02, "H5": -0.02, "H6": 0.03}, "work_function_eV": {"clean": 3.17, "with_it": 3.42}, "d_band_centre_of_the_bonded_atoms_when_clean_eV": 0.79, "largest_move_of_a_slab_atom_Å": 0.18, "wavenumbers_cm-1": "358i 139 152 206 330 421 522 678 962 1033 1137 1343 1393 1424 1486 2867 2912 3013", "structure_Å": "C1 0.00 0.00 1.26; H2 0.01 1.97 1.81; C3 0.70 -0.34 2.55; H4 1.72 0.08 2.61; H5 0.77 -1.43 2.69; H6 0.13 0.06 3.40; Ti(s) -1.58 -0.47 -0.05; Ti(s) 0.14 2.04 0.03; N(s) 0.67 -0.07 0.05"}}, "run_times": ["a search for a fragment's poses with the learned potential PET-MAD (102 atoms): 157 s on 16 vCPUs (AMD EPYC).", "a search for a step's saddles with the learned potential PET-MAD (102 atoms): 1,140 s on 16 vCPUs (Intel Xeon).", "rev-vdW-DF2 search for a saddle and its ends in our DFT code, with the learned potential PET-MAD choosing the steps (102 atoms): 1,637 s on 16 vCPUs (Intel Xeon).", "rev-vdW-DF2 relaxation of a slab in our DFT code (96 atoms): 72 s on 16 vCPUs (Intel Xeon).", "rev-vdW-DF2 single point on a slab in our DFT code, with a search for lower electronic states, 3 runs (96 to 102 atoms): 50 to 359 s each on 16 vCPUs (AMD EPYC, Intel Xeon).", "r²SCAN+rVV10 single point on a slab in our DFT code, with a search for lower electronic states, 2 runs (96 to 102 atoms): 128 to 131 s each on 16 vCPUs (AMD EPYC).", "optB88-vdW single point on a slab in our DFT code, with a search for lower electronic states, 2 runs (96 to 102 atoms): 105 to 126 s each on 16 vCPUs (AMD EPYC, Intel Xeon).", "RPBE single point on a slab in our DFT code, with a search for lower electronic states, 2 runs (96 to 102 atoms): 47 to 70 s each on 16 vCPUs (AMD EPYC, Intel Xeon).", "searches for saddles and their ends with a learned potential, and not DFT (102 atoms): 20 s on one shared H100.", "rev-vdW-DF2 force constants of an adsorbate by finite differences in our DFT code (102 atoms): 585 s on 16 vCPUs (AMD EPYC)."]}